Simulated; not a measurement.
{"formula": "SbBr3", "space_group": "Pnma", "property": "spin–orbit splittings at the band edges", "method": {"name": "r²SCAN with spin–orbit coupling", "program": "dft", "known_error": "In our tests on 11 semiconductors with no atom heavier than tellurium, r²SCAN's split-off energies were typically 5% under the measured ones (in Carrier and Wei, arXiv:cond-mat/0403409), while its gaps are usually too narrow, and its spin splittings have had only one test against measurement (Sakano et al., arXiv:1205.3005)."}, "notes": ["The bands, and so the gap, were made self-consistent with spin–orbit coupling, with no atom moved.", "The crystal has an inversion, which with time reversal keeps every level twofold, so no band's spins are split.", "Coordinates of k are in the reciprocal axes of the conventional cell.", "The remaining notes are on the crystal's structure and ground state.", "A real form can lie above another if it is made at high pressure or temperature. DFT can also misrank two forms, as r²SCAN puts rutile above anatase, and hcp Co above bcc.", "In a crystal of molecules, the gap in r²SCAN+rVV10 was typically 35 to 45% narrower than by G₀W₀ in our tests.", "With spin–orbit coupling a gap in r²SCAN+rVV10 is usually too narrow, so it needn't be nearer the real one than the gap without."], "values": {"r²SCAN_gap_without_the_coupling_eV": 3.28, "r²SCAN_gap_with_the_coupling_eV": 3.16, "valence_top_at": "near k = (0, 0.48, 0.02)", "conduction_bottom_at": "Γ", "valence_spin_splitting_meV": 0, "valence_spin_splitting_coefficient_α_eV_Å": 0, "conduction_spin_splitting_meV": 0, "conduction_spin_splitting_coefficient_α_eV_Å": 0}, "structure": {"cell": {"a": 8.123, "b": 9.77, "c": 6.698}, "sites": [["Sb", "4c", 0.0147, 0.25, 0.023], ["Br", "4c", 0.4328, 0.25, 0.8423], ["Br", "8d", 0.185, 0.5645, 0.8588]], "relaxed_in": "r²SCAN+rVV10", "starting_structure": "a measured one from the Crystallography Open Database"}, "ground_state": {"method": "r²SCAN+rVV10", "program": "dft", "energy_above_hull_meV_per_atom": 6, "magnetic_order": "none"}, "notes_on_the_results": {"notes": ["Without the coupling, neither edge is a threefold level that lies clear of the other bands, so no split-off energy is given.", "The remaining notes are on the crystal's structure and ground state.", "The crystal lies 6 meV per atom above another structure of this formula, one from our own calculations in space group P2_1/c."]}, "run_times": {"this_property": ["r²SCAN single point, 2 runs (16 atoms): 8 s (24 k-points) and 38 s (72 k-points) on 4 vCPUs (Intel Xeon).", "r²SCAN single point with band energies, 3 runs (16 atoms, 24 k-points): from 17 s (bands at 28 k-points) to 53 s (bands at 61 k-points) on 4 vCPUs, summing to 96 s.", "r²SCAN+SOC single point with band energies (16 atoms, 24 k-points, with a search for the band edges over many further k-points): 27 s on 16 vCPUs (AMD EPYC).", "Together these used 17 vCPU-minutes."]}}